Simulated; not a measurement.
{"series": "A free film of monoclinic (P2₁/c) Hf0.5Zr0.5O2 with (100) faces, 6 layers of cations thick, at its crystal's own lattice, with n × (O added as a peroxide) on each face of the cell", "what_changes": "the number n", "about": "These values are gathered from the members' own records, and the series may have further members that aren't given here. A pair of members is compared in the methods that have both. The methods disagree on it if two put it in opposite orders, each by more than any stated margin, and it's otherwise too close to tell if one is within that margin. Signs are counted likewise. A percentage is null where the mean size is within the margin. Agreement between methods doesn't show that they're right.", "quantities": [{"quantity": "the mean surface energy of its two faces, against free O2 at 0 K, in J/m²", "methods_and_checks": ["Single points, in VASP unless another code is named, on r²SCAN+rVV10 structures that the learned potential PET-MAD searched, at 0 K with static nuclei. One-shot HSE06 is HSE06's energy and levels on r²SCAN+rVV10's orbitals, without self-consistency. It hasn't been checked against measurements. A search with twice the effort, from another seed, found a lower form, by over 0.02 J/m², in 3 of 34 films with an ending or moved ions that keep their phase. The largest gain was 0.09 J/m², or 8% of their mean surface energy. The records give the forms so found, but a film with no such start may have missed as much."], "members": [{"member": "n = 1", "r²SCAN+rVV10": 2.276, "r²SCAN": 2.106, "PBEsol": 1.874, "LDA": 1.934, "one-shot HSE06": 2.067, "HSE06": 2.057}, {"member": "n = 2", "r²SCAN+rVV10": 2.294, "r²SCAN": 2.173, "PBEsol": 1.884, "LDA": 1.794, "one-shot HSE06": 2.191, "HSE06": 2.178}], "agreement": {"margin": 0.02, "all methods": {"on_each_member's_sign": {"agree": 2, "disagree": 0}, "on_each_pair's_order": {"agree": 0, "disagree": 1}}, "r²SCAN against r²SCAN+rVV10": {"on_each_member's_sign": {"agree": 2, "disagree": 0}, "on_each_pair's_order": {"agree": 0, "disagree": 0, "too_close_to_tell": 1}, "mean_difference": -0.145, "mean_absolute_difference_as_percent_of_the_mean_size": 6.4, "mean_absolute_difference_in_changes_between_members_as_percent_of_their_mean_size": null}, "PBEsol against r²SCAN+rVV10": {"on_each_member's_sign": {"agree": 2, "disagree": 0}, "on_each_pair's_order": {"agree": 0, "disagree": 0, "too_close_to_tell": 1}, "mean_difference": -0.406, "mean_absolute_difference_as_percent_of_the_mean_size": 17.8, "mean_absolute_difference_in_changes_between_members_as_percent_of_their_mean_size": null}, "LDA against r²SCAN+rVV10": {"on_each_member's_sign": {"agree": 2, "disagree": 0}, "on_each_pair's_order": {"agree": 0, "disagree": 0, "too_close_to_tell": 1}, "mean_difference": -0.421, "mean_absolute_difference_as_percent_of_the_mean_size": 18.4, "mean_absolute_difference_in_changes_between_members_as_percent_of_their_mean_size": null}, "one-shot HSE06 against r²SCAN+rVV10": {"on_each_member's_sign": {"agree": 2, "disagree": 0}, "on_each_pair's_order": {"agree": 0, "disagree": 0, "too_close_to_tell": 1}, "mean_difference": -0.156, "mean_absolute_difference_as_percent_of_the_mean_size": 6.8, "mean_absolute_difference_in_changes_between_members_as_percent_of_their_mean_size": null}, "HSE06 against r²SCAN+rVV10": {"on_each_member's_sign": {"agree": 2, "disagree": 0}, "on_each_pair's_order": {"agree": 0, "disagree": 0, "too_close_to_tell": 1}, "mean_difference": -0.167, "mean_absolute_difference_as_percent_of_the_mean_size": 7.3, "mean_absolute_difference_in_changes_between_members_as_percent_of_their_mean_size": null}}}, {"quantity": "the film's energy over the compound's usual crystal, against free O2 at 0 K, in meV per cation", "methods_and_checks": ["Single points, in VASP unless another code is named, on r²SCAN+rVV10 structures that the learned potential PET-MAD searched, at 0 K with static nuclei. One-shot HSE06 is HSE06's energy and levels on r²SCAN+rVV10's orbitals, without self-consistency. It hasn't been checked against measurements. A search with twice the effort, from another seed, found a lower form, by over 0.02 J/m², in 3 of 34 films with an ending or moved ions that keep their phase. The largest gain was 0.09 J/m², or 8% of their mean surface energy. The records give the forms so found, but a film with no such start may have missed as much."], "members": [{"member": "n = 1", "r²SCAN+rVV10": 649.7, "r²SCAN": 601.3, "PBEsol": 534.9, "LDA": 552.2, "one-shot HSE06": 590.1, "HSE06": 587.3}, {"member": "n = 2", "r²SCAN+rVV10": 654.9, "r²SCAN": 620.5, "PBEsol": 537.9, "LDA": 512.1, "one-shot HSE06": 625.4, "HSE06": 621.7}], "agreement": {"margin": 3.0, "all methods": {"on_each_member's_sign": {"agree": 2, "disagree": 0}, "on_each_pair's_order": {"agree": 0, "disagree": 1}}, "r²SCAN against r²SCAN+rVV10": {"on_each_member's_sign": {"agree": 2, "disagree": 0}, "on_each_pair's_order": {"agree": 1, "disagree": 0}, "mean_difference": -41.4, "mean_absolute_difference_as_percent_of_the_mean_size": 6.3, "mean_absolute_difference_in_changes_between_members_as_percent_of_their_mean_size": 269.2}, "PBEsol against r²SCAN+rVV10": {"on_each_member's_sign": {"agree": 2, "disagree": 0}, "on_each_pair's_order": {"agree": 0, "disagree": 0, "too_close_to_tell": 1}, "mean_difference": -116.0, "mean_absolute_difference_as_percent_of_the_mean_size": 17.8, "mean_absolute_difference_in_changes_between_members_as_percent_of_their_mean_size": 42.3}, "LDA against r²SCAN+rVV10": {"on_each_member's_sign": {"agree": 2, "disagree": 0}, "on_each_pair's_order": {"agree": 0, "disagree": 1}, "mean_difference": -120.0, "mean_absolute_difference_as_percent_of_the_mean_size": 18.4, "mean_absolute_difference_in_changes_between_members_as_percent_of_their_mean_size": 871.2}, "one-shot HSE06 against r²SCAN+rVV10": {"on_each_member's_sign": {"agree": 2, "disagree": 0}, "on_each_pair's_order": {"agree": 1, "disagree": 0}, "mean_difference": -44.6, "mean_absolute_difference_as_percent_of_the_mean_size": 6.8, "mean_absolute_difference_in_changes_between_members_as_percent_of_their_mean_size": 578.8}, "HSE06 against r²SCAN+rVV10": {"on_each_member's_sign": {"agree": 2, "disagree": 0}, "on_each_pair's_order": {"agree": 1, "disagree": 0}, "mean_difference": -47.8, "mean_absolute_difference_as_percent_of_the_mean_size": 7.3, "mean_absolute_difference_in_changes_between_members_as_percent_of_their_mean_size": 561.5}}}, {"quantity": "the film's gap, in eV", "methods_and_checks": ["Single points, in VASP unless another code is named, on r²SCAN+rVV10 structures that the learned potential PET-MAD searched, at 0 K with static nuclei. One-shot HSE06 is HSE06's energy and levels on r²SCAN+rVV10's orbitals, without self-consistency. The crystals' ionisation energies in HSE06, one-shot or self-consistent, against 9 from photoemission on oxides and GaN: 7% off on average (our mark is 10%), and 3 are too large in size; the changes between them are 71% off (mark 50%), and 24 of 27 go the right way. This missed our marks. A search with twice the effort, from another seed, found a lower form, by over 0.02 J/m², in 3 of 34 films with an ending or moved ions that keep their phase. The largest gain was 0.09 J/m², or 8% of their mean surface energy. The records give the forms so found, but a film with no such start may have missed as much. One-shot gaps are wider than self-consistent ones by 10% in TiO2, 32% in CeO2, and within 5% of them in our other compounds that had both."], "members": [{"member": "n = 1", "r²SCAN+rVV10": 3.12, "one-shot HSE06": 4.44, "HSE06": 4.28}, {"member": "n = 2", "r²SCAN+rVV10": 3.15, "one-shot HSE06": 4.4, "HSE06": 4.2}], "agreement": {"margin": 0.05, "all methods": {"on_each_member's_sign": {"agree": 2, "disagree": 0}, "on_each_pair's_order": {"agree": 0, "disagree": 0, "too_close_to_tell": 1}}, "one-shot HSE06 against r²SCAN+rVV10": {"on_each_member's_sign": {"agree": 2, "disagree": 0}, "on_each_pair's_order": {"agree": 0, "disagree": 0, "too_close_to_tell": 1}, "mean_difference": 1.29, "mean_absolute_difference_as_percent_of_the_mean_size": 41.0, "mean_absolute_difference_in_changes_between_members_as_percent_of_their_mean_size": null}, "HSE06 against r²SCAN+rVV10": {"on_each_member's_sign": {"agree": 2, "disagree": 0}, "on_each_pair's_order": {"agree": 0, "disagree": 0, "too_close_to_tell": 1}, "mean_difference": 1.11, "mean_absolute_difference_as_percent_of_the_mean_size": 35.2, "mean_absolute_difference_in_changes_between_members_as_percent_of_their_mean_size": null}}}, {"quantity": "the crystal's ionisation energy through the film's faces, as their mean, in eV", "methods_and_checks": ["Single points, in VASP unless another code is named, on r²SCAN+rVV10 structures that the learned potential PET-MAD searched, at 0 K with static nuclei. One-shot HSE06 is HSE06's energy and levels on r²SCAN+rVV10's orbitals, without self-consistency. The crystals' ionisation energies in HSE06, one-shot or self-consistent, against 9 from photoemission on oxides and GaN: 7% off on average (our mark is 10%), and 3 are too large in size; the changes between them are 71% off (mark 50%), and 24 of 27 go the right way. This missed our marks. A search with twice the effort, from another seed, found a lower form, by over 0.02 J/m², in 3 of 34 films with an ending or moved ions that keep their phase. The largest gain was 0.09 J/m², or 8% of their mean surface energy. The records give the forms so found, but a film with no such start may have missed as much. One-shot gaps are wider than self-consistent ones by 10% in TiO2, 32% in CeO2, and within 5% of them in our other compounds that had both."], "members": [{"member": "n = 1", "r²SCAN+rVV10": 8.41, "one-shot HSE06": 9.15, "HSE06": 9.2}, {"member": "n = 2", "r²SCAN+rVV10": 9.21, "one-shot HSE06": 9.94, "HSE06": 10.09}], "agreement": {"margin": 0.05, "all methods": {"on_each_member's_sign": {"agree": 2, "disagree": 0}, "on_each_pair's_order": {"agree": 1, "disagree": 0}}, "one-shot HSE06 against r²SCAN+rVV10": {"on_each_member's_sign": {"agree": 2, "disagree": 0}, "on_each_pair's_order": {"agree": 1, "disagree": 0}, "mean_difference": 0.735, "mean_absolute_difference_as_percent_of_the_mean_size": 8.3, "mean_absolute_difference_in_changes_between_members_as_percent_of_their_mean_size": 1.3}, "HSE06 against r²SCAN+rVV10": {"on_each_member's_sign": {"agree": 2, "disagree": 0}, "on_each_pair's_order": {"agree": 1, "disagree": 0}, "mean_difference": 0.835, "mean_absolute_difference_as_percent_of_the_mean_size": 9.5, "mean_absolute_difference_in_changes_between_members_as_percent_of_their_mean_size": 11.2}}}, {"quantity": "the energy of the change from the bare film, against free O2 at 0 K, in eV for each (O added as a peroxide)", "methods_and_checks": ["Single points, in VASP unless another code is named, on r²SCAN+rVV10 structures that the learned potential PET-MAD searched, at 0 K with static nuclei. One-shot HSE06 is HSE06's energy and levels on r²SCAN+rVV10's orbitals, without self-consistency. It hasn't been checked against measurements. A search with twice the effort, from another seed, found a lower form, by over 0.02 J/m², in 3 of 34 films with an ending or moved ions that keep their phase. The largest gain was 0.09 J/m², or 8% of their mean surface energy. The records give the forms so found, but a film with no such start may have missed as much."], "members": [{"member": "n = 1", "r²SCAN+rVV10": 0.363, "r²SCAN": 0.464, "PBEsol": 0.303, "LDA": 0.03, "one-shot HSE06": 0.599, "HSE06": 0.587}, {"member": "n = 2", "r²SCAN+rVV10": 0.197, "r²SCAN": 0.289, "PBEsol": 0.161, "LDA": -0.106, "one-shot HSE06": 0.405, "HSE06": 0.397}], "agreement": {"margin": 0.03, "all methods": {"on_each_member's_sign": {"agree": 0, "disagree": 1, "too_close_to_tell": 1}, "on_each_pair's_order": {"agree": 1, "disagree": 0}}, "r²SCAN against r²SCAN+rVV10": {"on_each_member's_sign": {"agree": 2, "disagree": 0}, "on_each_pair's_order": {"agree": 1, "disagree": 0}, "mean_difference": 0.0965, "mean_absolute_difference_as_percent_of_the_mean_size": 34.5, "mean_absolute_difference_in_changes_between_members_as_percent_of_their_mean_size": 5.4}, "PBEsol against r²SCAN+rVV10": {"on_each_member's_sign": {"agree": 2, "disagree": 0}, "on_each_pair's_order": {"agree": 1, "disagree": 0}, "mean_difference": -0.048, "mean_absolute_difference_as_percent_of_the_mean_size": 17.1, "mean_absolute_difference_in_changes_between_members_as_percent_of_their_mean_size": 14.5}, "LDA against r²SCAN+rVV10": {"on_each_member's_sign": {"agree": 0, "disagree": 1, "too_close_to_tell": 1}, "on_each_pair's_order": {"agree": 1, "disagree": 0}, "mean_difference": -0.318, "mean_absolute_difference_as_percent_of_the_mean_size": 113.6, "mean_absolute_difference_in_changes_between_members_as_percent_of_their_mean_size": 18.1}, "one-shot HSE06 against r²SCAN+rVV10": {"on_each_member's_sign": {"agree": 2, "disagree": 0}, "on_each_pair's_order": {"agree": 1, "disagree": 0}, "mean_difference": 0.222, "mean_absolute_difference_as_percent_of_the_mean_size": 79.3, "mean_absolute_difference_in_changes_between_members_as_percent_of_their_mean_size": 16.9}, "HSE06 against r²SCAN+rVV10": {"on_each_member's_sign": {"agree": 2, "disagree": 0}, "on_each_pair's_order": {"agree": 1, "disagree": 0}, "mean_difference": 0.212, "mean_absolute_difference_as_percent_of_the_mean_size": 75.7, "mean_absolute_difference_in_changes_between_members_as_percent_of_their_mean_size": 14.5}}}, {"quantity": "the mean surface stress, in N/m", "methods_and_checks": ["Single points, in VASP unless another code is named, on r²SCAN+rVV10 structures that the learned potential PET-MAD searched, at 0 K with static nuclei. One-shot HSE06 is HSE06's energy and levels on r²SCAN+rVV10's orbitals, without self-consistency. It hasn't been checked against measurements. A search with twice the effort, from another seed, found a lower form, by over 0.02 J/m², in 3 of 34 films with an ending or moved ions that keep their phase. The largest gain was 0.09 J/m², or 8% of their mean surface energy. The records give the forms so found, but a film with no such start may have missed as much."], "members": [{"member": "n = 1", "r²SCAN+rVV10": -0.4}, {"member": "n = 2", "r²SCAN+rVV10": 0.99}]}]}